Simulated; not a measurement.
{"formula": "Fe2Ga2S5", "space_group": "P6_3/mmc", "property": "band gap", "method": {"name": "HSE06, without phonons or spin–orbit coupling", "program": "dft", "known_error": "In our tests on 44 magnetic insulators of 3d metals, HSE06 missed the measured gap, mostly an edge of absorption, by 0.7 eV on average, and was usually too wide."}, "notes": ["Whether the gap is direct is judged in the zone of the magnetic cell, which is twice as large as the crystal's primitive cell and folds its bands.", "HSE06 can open a false gap in a magnetic chalcogenide, pnictide or intermetallic compound of V, Cr, Fe, Co or Ni that is really a metal, or make a real gap far too wide: in one of our tests three times the measured one.", "The remaining notes are on the crystal's structure and ground state.", "Without a U, r²SCAN+rVV10 can turn an insulating sulfide or selenide with moments into a metal, as r²SCAN did GaV₄S₈ in our tests, though most such metals had no gap in HSE06 either.", "r²SCAN+rVV10 can give a metal moments that are too large, or that the real one lacks, and can choose the wrong order."], "caution": "Some of these results are doubtful; see the notes after them.", "values": {"band_gap_eV": 1.32, "gap_type": "direct", "least_direct_gap_eV": 1.32}, "structure": {"cell": {"a": 3.638, "c": 29.57}, "sites": [["Fe", "4e", 0, 0, 0.2063], ["Ga", "4f", "1/3", "2/3", 0.5881], ["S", "2c", "1/3", "2/3", 0.25], ["S", "4f", "1/3", "2/3", 0.0537], ["S", "4f", "1/3", "2/3", 0.6624]], "relaxed_in": "r²SCAN+rVV10", "starting_structure": "a calculated one from the Materials Project"}, "ground_state": {"method": "r²SCAN+rVV10", "program": "dft", "energy_above_hull_meV_per_atom": 41, "band_gap_eV": 0.0, "magnetic_order": "antiferromagnetic", "kind_of_order_is_decided_in_this_method": false}, "notes_on_the_results": {"notes": ["HSE06's state is the lower of two that were found with the d or f orbitals filled differently, by 72 meV per atom.", "The structure was relaxed as a metal's, since r²SCAN+rVV10 leaves it no gap.", "The remaining notes are on the crystal's structure and ground state.", "The magnetic order is undecided, since the states that were compared may fill their orbitals differently.", "In its magnetic order, a distortion strains the crystal by up to 0.9% and shifts atoms by up to 0.10 Å, which is averaged out in the structure that is given."]}, "run_times": {"this_property": ["HSE06 single point with band energies, 2 runs (36 atoms, 18 k-points, bands at 6 k-points, spin-polarised): 18 min each on 32 vCPUs (AMD EPYC).", "PBEsol+U single point, 2 runs (36 atoms, 8 k-points, spin-polarised): 14 to 22 s each on 4 vCPUs.", "PBEsol+U search for the lowest filling of the orbitals (36 atoms, 8 k-points, spin-polarised, light settings): 1.7 min on one H100 GPU.", "Together these used 19 vCPU-hours and 1.7 min of an H100."]}}